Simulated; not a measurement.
{"formula": "La2MgCu3Zn4", "space_group": "P-4m2", "property": "relaxed structure and formation energy", "method": {"name": "r²SCAN", "program": "dft", "known_error": "On alloys and other crystals with few anions or none in our tests, it missed measured formation enthalpies by 0.05 eV per atom and volumes by 1.5% on average. Its competing phases and elements may have used any of our builds. Put on one zero, their energies agreed within 0.13 meV per atom in nine of ten, but about one magnetic run in fifty ended in another state."}, "notes": ["A learned potential took the relaxation's first steps, and DFT finished it. No distortion of lower symmetry was looked for, except any that an order of spins or orbitals brings, so the crystal may be unstable against one.", "The hull is built from a list of measured and predicted phases of these elements, in the same method. Most of those were relaxed by a learned potential and then loosely by DFT, which in a few left the potential's cell as it was.", "In our tests the cohesive energies of 22 transition metals missed by 0.4 eV per atom on average, and a compound carries its elements' errors in proportion.", "The states at the Fermi level are averaged over about 0.1 eV.", "A label such as Cu1 counts that element's sites, in the structure's order.", "The formation energy is relative to double hcp La, hcp Mg, fcc Cu and hcp Zn.", "Our list of phases has no other structure of this formula, so none was compared."], "structure": {"cell": {"a": 4.12, "c": 11.294}, "sites": [["La", "2g", 0, 0.5, 0.2677], ["Mg", "1a", 0, 0, 0], ["Cu", "1b", 0.5, 0.5, 0], ["Cu", "2g", 0, 0.5, 0.6278], ["Zn", "1c", 0.5, 0.5, 0.5], ["Zn", "1d", 0, 0, 0.5], ["Zn", "2g", 0, 0.5, 0.8521]], "relaxed_in": "r²SCAN", "before_relaxation": {"source": "a calculated one from the Alexandria database", "space_group": "P-4m2", "cell": {"a": 4.126, "c": 11.509}, "sites": [["La", "2g", 0, 0.5, 0.2655], ["Mg", "1a", 0, 0, 0], ["Cu", "1b", 0.5, 0.5, 0], ["Cu", "2g", 0, 0.5, 0.6313], ["Zn", "1c", 0.5, 0.5, 0.5], ["Zn", "1d", 0, 0, 0.5], ["Zn", "2g", 0, 0.5, 0.8524]]}}, "values": {"formation_energy_eV_per_atom": -0.226, "energy_above_hull_meV_per_atom": 70, "cohesive_energy_eV_per_atom": 2.94, "band_gap_eV": 0.0, "states_at_fermi_level_per_eV_per_atom": 0.67, "unenhanced_sommerfeld_coefficient_mJ_per_K2_per_mol_of_atoms": 1.59, "density_g_per_cm3": 6.53, "volume_Å3_per_atom": 19.18, "magnetic_order": "none", "dimensions_of_bonding": 3, "is_polar": false, "nearest_neighbours_Å": {"Cu–Zn": 2.52, "Mg–Zn": 2.65, "La–Cu": 3.14}, "neighbours": {"La": "6 Cu (4 at 3.14 and 2 at 3.66 Å), 8 Zn (4 at 3.21 and 4 at 3.34 Å) and 2 Mg at 3.66 Å", "Mg": "4 Zn at 2.65 Å, 4 Cu at 2.91 Å and 4 La at 3.66 Å", "Cu1": "4 Zn at 2.65 Å, 4 Mg at 2.91 Å and 4 La at 3.66 Å", "Cu2": "5 Zn (4 at 2.52 and 1 at 2.53 Å) and 4 La at 3.14 Å", "Zn1 and Zn2": "4 Cu at 2.52 Å, 4 Zn at 2.91 Å and 4 La at 3.34 Å [distorted cuboctahedron]", "Zn3": "3 Cu (1 at 2.53 and 2 at 2.65 Å), 2 Mg at 2.65 Å and 4 La at 3.21 Å"}, "lowest_mixture_of_other_formulas": [{"formula": "LaCu2Zn3", "space_group": "P6/mmm", "share_of_atoms": 0.4, "formation_energy_eV_per_atom": -0.313, "structure_is_by_analogy": true}, {"formula": "LaMgZn2", "space_group": "Fm-3m", "share_of_atoms": 0.267, "formation_energy_eV_per_atom": -0.341, "structure_is_from": "the Materials Project"}, {"formula": "LaMgCu5", "space_group": "Pnma", "share_of_atoms": 0.233, "formation_energy_eV_per_atom": -0.171, "structure_is_from": "Alexandria"}, {"formula": "LaZn2", "space_group": "Imma", "share_of_atoms": 0.1, "formation_energy_eV_per_atom": -0.4, "structure_is_from": "the Materials Project"}], "energy_above_that_mixture_meV_per_atom": 70}, "notes_on_the_results": {"notes": ["No lower state came from starting with parallel or opposed spins."]}, "run_times": {"relaxation_and_ground_state": ["The learned potential PET-MAD, first guess at the structure, which DFT may not use (10 atoms): 13 s on 4 vCPUs (AMD EPYC).", "r²SCAN single point, 8 runs (10 atoms): from 11 s (196 k-points, light settings) to 43 s (196 k-points, spin-polarised, light settings) on 4 vCPUs (AMD EPYC), summing to 3.2 min.", "r²SCAN single point, 4 runs (20 atoms, spin-polarised, light settings): from 21 s (98 k-points) to 35 s (108 k-points) on 16 vCPUs (AMD EPYC), summing to 1.8 min.", "r²SCAN relaxation (10 atoms, 196 k-points, 7 steps): 45 s on 4 vCPUs (AMD EPYC).", "r²SCAN single point with band energies (10 atoms, 256 k-points, bands at 115 k-points): 15 s on 16 vCPUs (AMD EPYC).", "Together these used 50 vCPU-minutes."]}}